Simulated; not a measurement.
{"formula": "Sr2Au4Ge3Si", "space_group": "P-4m2", "property": "optical response and colour of a metal", "method": {"name": "r²SCAN", "program": "dft", "known_error": "In our tests on 21 metals, its reflectance near 633 nm missed the measured one by 4 percentage points in the median, but by 19 to 28 in copper, TiN and AuAl₂, and in an earlier test by 38 in VN."}, "notes": ["The spectrum is that of independent particles, without local fields or spin–orbit coupling. The free electrons' damping isn't calculated, but taken as 0.1 eV. The transitions between bands are smeared by 0.1 eV, and their lifetimes, which would smooth peaks and dips, are left out.", "A reflectance is a flat surface's at normal incidence, and the colour is that of its mirror reflection in daylight. They and ε are means over polarisations. The film is free-standing and has that mean ε, and the sunlight is AM1.5G. The sphere is far smaller than the wavelength, and a value for a range is a mean over photon energy.", "r²SCAN puts the filled d bands of Au too high, so any transitions from them begin too low, in a true metal by some tenths of an eV.", "The lowest plasmon is taken as the first energy at which ε₁ rises through zero with an ε₂ under 2, or under 5 if that zero is sharp. The strongest peak of energy loss can lie far higher. Over 8 eV ε₁ often grazes zero, so the plasmon can be many eV wide, and another zero could have counted. Its energy hasn't been tested against measurement."], "structure": {"cell": {"a": 4.475, "c": 10.562}, "sites": [["Sr", "2g", 0, 0.5, 0.2484], ["Au", "1a", 0, 0, 0], ["Au", "1b", 0.5, 0.5, 0], ["Au", "2g", 0, 0.5, 0.623], ["Ge", "1c", 0.5, 0.5, 0.5], ["Ge", "2g", 0, 0.5, 0.8666], ["Si", "1d", 0, 0, 0.5]], "relaxed_in": "r²SCAN", "starting_structure": "a calculated one from the Alexandria database"}, "values": {"unscreened_plasma_energy_of_free_electrons_eV": 5.05, "least_unscreened_plasma_energy_over_polarisations_eV": 4.11, "polarisation_of_plasmon_and_onset": "across c", "lowest_plasmon_eV": 12.87, "interband_onset_eV": null, "reflectance_percent": {"450 nm": 46, "550 nm": 48, "633 nm": 56, "650 nm": 57}, "permittivity_at_633_nm": {"ε1": -5.0, "ε2": 12}, "interband_ε2": {"0.5 eV": 53, "0.75 eV": 39, "1 eV": 26, "1.25 eV": 20, "1.5 eV": 17, "2 eV": 12, "3 eV": 11, "5 eV": 7.1}, "plasmonic_quality_−ε1/ε2_at_633_nm": 0.41, "colour_CIELAB": {"L*": 76, "a*": 4, "b*": 4, "C*": 6}, "sunlight_absorbed_by_an_opaque_piece_percent": 38, "daylight_through_a_10_nm_film_percent": 36, "width_of_hyperbolic_range_eV": 0.0, "absorption_of_a_small_sphere_in_water_um2_per_um3": {"400 to 700 nm": 22, "700 to 1350 nm": 6.2}, "mean_interband_ε2_from_800_to_2500_nm": 30}, "ground_state": {"method": "r²SCAN", "program": "dft", "energy_above_hull_meV_per_atom": 37, "magnetic_order": "none"}, "notes_on_the_results": {"notes": ["The free electrons' plasma energy is 5.05 eV (5.5 across c and 4.1 along c). The plasmon is given for light polarised across c, where the crystal conducts best. That polarisation's ε₁ first rises through zero at 4.60 eV, but with an ε₂ of 5.9 that is too damped to count as a plasmon. The lowest zero that is sharp, or has little loss, is the plasmon at 12.87 eV.", "For light polarised across c, the ε₂ of the transitions between bands is already over 1 at 0.3 eV, the lowest energy that is looked at, so no onset is given. A clear window, in which it stays under 1 just above the plasmon, is looked for only where the plasmon lies under 5 eV.", "At 633 nm, depending on the polarisation, it reflects 56% across c and 54% along c, a contrast of 3 points by the unrounded values.", "The absorption of a small sphere of it in water has no strong, clear peak between 0.5 and 5 eV, but rises to 60 μm² per μm³ by 5 eV. The sphere's plasmon needs ε₁ near −3.5 and a small ε₂.", "From 2.53 eV to 3.47 eV, ε₁ is negative for one polarisation and positive for another, and that is the widest of several such stretches. But to count as hyperbolic it has to be larger in size than ε₂ in both, and no such range is 0.05 eV wide. Within that stretch it comes nearest at 2.76 eV, where ε is −3.3 + 12i across c and 2.6 + 8.3i along c."]}, "run_times": {"this_property": ["r²SCAN single point with independent-particle optics (10 atoms, 294 k-points, 147-point k-mesh for the optics, 144 bands, k·p interpolation between the k-points): 88 s on 4 vCPUs (AMD EPYC)."]}}